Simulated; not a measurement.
{"formula": "Ag3Sc3ZrS8", "space_group": "R-3m", "property": "elastic stiffness", "method": {"name": "r²SCAN, from the stresses under strains of about 1% with the atoms relaxed, at 0 K", "program": "dft", "known_error": "In our tests of r²SCAN on semiconductors and insulators without moments, the bulk modulus was typically 6% from the measured one (167 crystals), and the shear modulus 4%, mostly too high (57)."}, "notes": ["The constants are the independent ones, in Voigt's notation, with x along a and y in the plane of a and b.", "The first three moduli are a polycrystal's, as Hill's means of Reuss's and Voigt's bounds, and they give the sound speeds and the Debye temperature. The hydrostatic bulk modulus is a single crystal's, in the limit of zero pressure. The minimum conductivity is Cahill's estimate of what vibrations alone would carry in the same solid fully disordered, at high temperature, and isn't the crystal's.", "An elastically stable crystal can still have unstable vibrations.", "The remaining notes are on the crystal's structure and ground state.", "r²SCAN puts Cu's and Ag's filled d levels too high, so such a compound's gap is typically 0.6 to 1.1 eV too narrow, and can close."], "caution": "Some of these results are doubtful; see the notes after them.", "structure": {"cell": {"a": 7.498, "c": 19.042}, "sites": [["Ag", "9d", 0.5, 0, 0.5], ["Sc", "9e", 0.5, 0, 0], ["Zr", "3a", 0, 0, 0], ["S", "6c", 0, 0, 0.2582], ["S", "18h", 0.1661, 0.8339, 0.0746]], "relaxed_in": "r²SCAN", "starting_structure": "a calculated one from the Alexandria database"}, "values": {"bulk_modulus_GPa": 66.1, "shear_modulus_GPa": 14.1, "young_modulus_GPa": 39.4, "poisson_ratio": 0.4, "elastically_stable": true, "elastic_constants_GPa": {"C11": 134, "C12": 44.5, "C13": 43.9, "C33": 80.4, "C44": 1.9, "C14": -1.7}, "density_g_per_cm3": 4.33, "hydrostatic_bulk_modulus_GPa": 64.1, "bulk_modulus_bounds_GPa": [64.1, 68.0], "shear_modulus_bounds_GPa": [4.1, 24.0], "universal_anisotropy_index": 24, "bulk_over_shear_modulus": 4.7, "young_moduli_along_x_y_z_GPa": [104, 104, 58.7], "linear_compressibilities_along_x_y_z_per_TPa": [3.49, 3.49, 8.63], "longitudinal_sound_speed_km_per_s": 4.43, "transverse_sound_speed_km_per_s": 1.8, "mean_sound_speed_km_per_s": 2.04, "debye_temperature_K": 222, "minimum_lattice_thermal_conductivity_W_per_m_K": 0.59}, "ground_state": {"method": "r²SCAN", "program": "dft", "energy_above_hull_meV_per_atom": 42, "magnetic_order": "none"}, "notes_on_the_results": {"notes": ["The crystal is so anisotropic that its polycrystal's shear modulus, and what follows from that, is only a rough guide."]}, "run_times": {"this_property": ["r²SCAN relaxation in a fixed cell for the elastic constants, 5 runs (15 atoms, 4×4×4 k-mesh): from 8 s (2 steps) to 17 s (4 steps) on 16 vCPUs (AMD EPYC), summing to 67 s."]}}